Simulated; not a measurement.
{"formula": "C16H14O2S", "space_group": "P-1", "property": "electric field gradients and quadrupole couplings", "method": {"name": "r²SCAN+rVV10", "program": "dft", "known_error": "In our tests on 74 crystals, 83 quadrupole couplings of various elements lay typically 10% from the measured ones, and within 25% four times in five, though small ones can be far off."}, "notes": ["The gradients are for atoms at rest. Vzz is the tensor's principal value of largest size. A coupling is the size of eQVzz/h, for the isotope's tabulated quadrupole moment Q (Stone, IAEA, INDC(NDS)-0833, 2021). A site's number counts its element's sites in the structure's order.", "Our tests had no ²H. Where water or a CH₃, NH₃ or NH₄ group turns, a measured coupling is an average, and can be far smaller."], "caution": "Some of these results are doubtful; see the notes after them.", "structure": {"cell": {"a": 6.49, "b": 6.813, "c": 14.861, "alpha": 91.34, "beta": 93.26, "gamma": 105.57}, "sites": [["C", "2i", 0.0009, 0.2613, 0.0376], ["C", "2i", 0.0091, 0.2247, 0.5843], ["C", "2i", 0.0401, 0.2361, 0.6774], ["C", "2i", 0.056, 0.7514, 0.8017], ["C", "2i", 0.0794, 0.2808, 0.1281], ["C", "2i", 0.1098, 0.2679, 0.8783], ["C", "2i", 0.1519, 0.2947, 0.9687], ["C", "2i", 0.1866, 0.2665, 0.5317], ["C", "2i", 0.2228, 0.7891, 0.9807], ["C", "2i", 0.2463, 0.2908, 0.7209], ["C", "2i", 0.2779, 0.8057, 0.8211], ["C", "2i", 0.286, 0.3077, 0.8195], ["C", "2i", 0.3075, 0.8106, 0.6351], ["C", "2i", 0.3588, 0.823, 0.9115], ["C", "2i", 0.3921, 0.3194, 0.5724], ["C", "2i", 0.4249, 0.3342, 0.6664], ["H", "2i", -0.0129, 0.7326, 0.7329], ["H", "2i", 0.0531, 0.7833, 0.1509], ["H", "2i", 0.0995, 0.7957, 0.2834], ["H", "2i", 0.1521, 0.816, 0.4472], ["H", "2i", 0.1641, 0.2587, 0.4586], ["H", "2i", 0.2044, 0.9132, 0.6306], ["H", "2i", 0.2512, 0.3236, 0.1436], ["H", "2i", 0.2136, 0.6518, 0.6258], ["H", "2i", 0.2909, 0.7963, 0.0494], ["H", "2i", 0.3199, 0.3476, 0.9924], ["H", "2i", 0.3915, 0.611, 0.2303], ["H", "2i", 0.4223, 0.8469, 0.5832], ["H", "2i", 0.5323, 0.3546, 0.5333], ["H", "2i", 0.5305, 0.8622, 0.9268], ["O", "2i", 0.3743, 0.6093, 0.2978], ["O", "2i", 0.4767, 0.3583, 0.8524], ["S", "2i", 0.4676, 0.853, 0.7401]], "relaxed_in": "r²SCAN+rVV10", "starting_structure": "a measured one from the Crystallography Open Database"}, "values": {"sites": {"C1": {"Vzz_1e21_V_per_m2": 2.4, "asymmetry": 0.27}, "C2": {"Vzz_1e21_V_per_m2": 2.18, "asymmetry": 0.2}, "C3": {"Vzz_1e21_V_per_m2": 3.52, "asymmetry": 0.15}, "C4": {"Vzz_1e21_V_per_m2": 2.33, "asymmetry": 0.28}, "C5": {"Vzz_1e21_V_per_m2": 3.37, "asymmetry": 0.06}, "C6": {"Vzz_1e21_V_per_m2": 1.78, "asymmetry": 0.58}, "C7": {"Vzz_1e21_V_per_m2": 4.26, "asymmetry": 0.23}, "C8": {"Vzz_1e21_V_per_m2": 3.39, "asymmetry": 0.13}, "C9": {"Vzz_1e21_V_per_m2": 3.23, "asymmetry": 0.05}, "C10": {"Vzz_1e21_V_per_m2": 1.49, "asymmetry": 0.4}, "C11": {"Vzz_1e21_V_per_m2": -2.7, "asymmetry": 0.57}, "C12": {"Vzz_1e21_V_per_m2": 4.32, "asymmetry": 0.41}, "C13": {"Vzz_1e21_V_per_m2": 2.54, "asymmetry": 0.18}, "C14": {"Vzz_1e21_V_per_m2": 2.37, "asymmetry": 0.31}, "C15": {"Vzz_1e21_V_per_m2": 1.92, "asymmetry": 0.33}, "C16": {"Vzz_1e21_V_per_m2": -3.46, "asymmetry": 0.48}, "H1": {"Vzz_1e21_V_per_m2": 2.91, "asymmetry": 0.08, "isotope": "2H", "quadrupole_coupling_size_MHz": 0.201, "highest_NQR_line_MHz": 0.155}, "H2": {"Vzz_1e21_V_per_m2": 2.94, "asymmetry": 0.1, "isotope": "2H", "quadrupole_coupling_size_MHz": 0.203, "highest_NQR_line_MHz": 0.157}, "H3": {"Vzz_1e21_V_per_m2": 2.88, "asymmetry": 0.07, "isotope": "2H", "quadrupole_coupling_size_MHz": 0.199, "highest_NQR_line_MHz": 0.153}, "H4": {"Vzz_1e21_V_per_m2": 2.95, "asymmetry": 0.07, "isotope": "2H", "quadrupole_coupling_size_MHz": 0.204, "highest_NQR_line_MHz": 0.157}, "H5": {"Vzz_1e21_V_per_m2": 2.86, "asymmetry": 0.06, "isotope": "2H", "quadrupole_coupling_size_MHz": 0.198, "highest_NQR_line_MHz": 0.151}, "H6": {"Vzz_1e21_V_per_m2": 2.76, "asymmetry": 0.02, "isotope": "2H", "quadrupole_coupling_size_MHz": 0.19, "highest_NQR_line_MHz": 0.144}, "H7": {"Vzz_1e21_V_per_m2": 2.82, "asymmetry": 0.06, "isotope": "2H", "quadrupole_coupling_size_MHz": 0.195, "highest_NQR_line_MHz": 0.149}, "H8": {"Vzz_1e21_V_per_m2": 2.74, "asymmetry": 0.02, "isotope": "2H", "quadrupole_coupling_size_MHz": 0.19, "highest_NQR_line_MHz": 0.143}, "H9": {"Vzz_1e21_V_per_m2": 2.83, "asymmetry": 0.06, "isotope": "2H", "quadrupole_coupling_size_MHz": 0.195, "highest_NQR_line_MHz": 0.15}, "H10": {"Vzz_1e21_V_per_m2": 2.75, "asymmetry": 0.04, "isotope": "2H", "quadrupole_coupling_size_MHz": 0.19, "highest_NQR_line_MHz": 0.144}, "H11": {"Vzz_1e21_V_per_m2": 2.19, "asymmetry": 0.22, "isotope": "2H", "quadrupole_coupling_size_MHz": 0.152, "highest_NQR_line_MHz": 0.122}, "H12": {"Vzz_1e21_V_per_m2": 2.83, "asymmetry": 0.05, "isotope": "2H", "quadrupole_coupling_size_MHz": 0.196, "highest_NQR_line_MHz": 0.149}, "H13": {"Vzz_1e21_V_per_m2": 2.9, "asymmetry": 0.06, "isotope": "2H", "quadrupole_coupling_size_MHz": 0.201, "highest_NQR_line_MHz": 0.154}, "H14": {"Vzz_1e21_V_per_m2": 2.87, "asymmetry": 0.07, "isotope": "2H", "quadrupole_coupling_size_MHz": 0.198, "highest_NQR_line_MHz": 0.152}, "O1": {"Vzz_1e21_V_per_m2": 13.1, "asymmetry": 0.42, "Vzz_axis": "at 58° to the line to its nearest atom, an H", "isotope": "17O", "quadrupole_coupling_size_MHz": 8.08, "highest_NQR_line_MHz": 2.35}, "O2": {"Vzz_1e21_V_per_m2": -14.2, "asymmetry": 0.29, "Vzz_axis": "at 87° to its shortest bond (to C)", "isotope": "17O", "quadrupole_coupling_size_MHz": 8.8, "highest_NQR_line_MHz": 2.6}, "S": {"Vzz_1e21_V_per_m2": -22.4, "asymmetry": 0.81, "isotope": "33S", "quadrupole_coupling_size_MHz": 37.6, "highest_NQR_line_MHz": 20.8}}}, "ground_state": {"method": "r²SCAN+rVV10", "program": "dft", "energy_above_hull_meV_per_atom": 176, "magnetic_order": "none"}, "notes_on_the_results": {"notes": ["By Löwdin's projections, O1's p orbital along the axis of Vzz holds 1.36 electrons, and the two across it 1.74 each on average; O2's p orbital along the axis of Vzz holds 1.81 electrons, and the two across it 1.48 each on average. These counts move charge from anions to cations, so they compare only between sites with like neighbours, and to about 0.03 electron. In our tests such counts followed large changes of a gradient, but not always those of about 10%.", "Where the asymmetry is near 1, Vzz's sign and axis say little.", "The remaining notes are on the crystal's structure and ground state.", "Its volume ends 6% smaller than in the measured structure from which it began. The calculation leaves out thermal and zero-point expansion.", "In our tests on crystals of molecules, so narrow a gap in r²SCAN+rVV10 was typically 25 to 40% narrower than HSE06's, which may itself be too narrow."]}, "run_times": {"this_property": ["r²SCAN+rVV10 single point with electric field gradients (66 atoms, 72 k-points): 19 s on 16 vCPUs (AMD EPYC).", "r²SCAN+rVV10 single point (66 atoms, 72 k-points): 77 s on 16 vCPUs (Intel Xeon).", "Together these used 26 vCPU-minutes."]}}